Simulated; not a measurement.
{"formula": "ReNCl4", "space_group": "I4", "property": "refractive index and optical absorption", "method": {"name": "r²SCAN+rVV10 by independent particles, moved to HSE06's gap, without excitons, local fields, phonons or spin–orbit coupling", "program": "dft", "known_error": "In our tests on 54 crystals with direct gaps over 1.2 eV, it missed the refractive index measured below the gap by 3% on average, while Abbe numbers were about a quarter too high, and absorption near the edge was often only half the measured."}, "notes": ["Local fields would lower the index and the absorption most for light polarised perpendicular to its chains. If p, d or f levels of Re form a band edge, spin–orbit coupling mixes them, which can brighten a weak or forbidden transition, though not one that parity forbids, and can shrink the spread between polarisations.", "The onsets share the error of HSE06's gap. We have no test on such crystals, and in our tests on other compounds of early transition metals HSE06 was usually wider than the measured gap, mostly an edge of absorption, by 0.4 to 1.0 eV.", "Coordinates of k are in the reciprocal axes of the conventional cell.", "The remaining notes are on the crystal's structure and ground state.", "The gap of a halide in r²SCAN+rVV10 is typically 25 to 35% too narrow, by our tests."], "caution": "The crystal's structure or ground state is in some doubt; see the notes after the results.", "values": {"refractive_index_at_long_wavelengths": 2.49, "electronic_permittivity": 6.19, "refractive_index_at_589_nm": 3.97, "refractive_index_at_589_nm_by_polarisation": {"across c": 4.54, "along c": 2.47}, "birefringence_at_long_wavelengths": 0.346, "birefringence_at_589_nm": 2.071, "abbe_number": null, "onset_of_direct_absorption_at_1_per_μm_eV": 2.09, "onset_above_band_gap_eV": 0.19, "onset_of_direct_absorption_at_10_per_μm_eV": 2.13, "direct_absorption_at_589_nm_per_μm": 3.6, "efficiency_of_an_ideal_solar_cell_0.5_μm_thick_by_direct_absorption_percent": 18.5}, "structure": {"cell": {"a": 8.216, "c": 4.002}, "sites": [["Re", "2a", 0, 0, 0], ["N", "2a", 0, 0, 0.4161], ["Cl", "8c", 0.0756, 0.7351, 0.9121]], "relaxed_in": "r²SCAN+rVV10", "starting_structure": "a calculated one from the Materials Project"}, "ground_state": {"method": "r²SCAN+rVV10", "program": "dft", "energy_above_hull_meV_per_atom": 108, "magnetic_order": "none"}, "notes_on_the_results": {"notes": ["Every transition is moved up by 0.72 eV, which makes the least direct gap 2.09 eV, as in HSE06. The band gap in HSE06 is 1.90 eV, and without phonons nothing is absorbed between the two.", "The transition across r²SCAN+rVV10's least direct gap, at a point near k = (0, 0, 0.27), is weak: its Kane energy 2|p|²/m is 0.49 eV, as a mean over polarisations (0.74 across c and 0.00 along c). No transition at that point up to 3.0 eV higher has a mean Kane energy of 1 eV. But absorption is strong just above that gap, so the transition across the least direct gap doesn't describe the edge.", "Some polarisation reaches 1 per μm at 2.09 eV, and at 2.28 eV all of them do, a spread of 0.19 eV. By axis, it is first reached at 2.09 eV across c and 2.28 eV along c.", "Up to 9 eV, the mean ε₂, smoothed, has peaks of 12 at 2.3 eV, 4.8 at 4.7 eV, 4.8 at 6.8 eV and 7.1 at 7.9 eV.", "Light of 589 nm lies above the direct gap, so the index there is the real part of a complex one, which we haven't tested and which can change fast with the wavelength. The mean index doesn't rise from 656 nm to 486, where it is 3.09 and 2.19, so it has no Abbe number.", "Sunlight (AM1.5G) offers 17.1 mA/cm² above the band gap of 1.90 eV, of which a film 500 nm thick on a mirror, with no reflection at its front, absorbs 12.7 by direct transitions. With only the radiative loss of a perfect absorber with that gap, a film's efficiency would be 18.5%.", "The remaining notes are on the crystal's structure and ground state.", "Learned potentials relaxed some other structures of this formula and put them higher, and DFT didn't calculate them, so one may still be lower."]}, "run_times": {"this_property": ["HSE06 single point with band energies (6 atoms, 192 k-points, bands at 4 k-points): 23 s on 16 vCPUs (AMD EPYC).", "r²SCAN+rVV10 single point with independent-particle optics, 2 runs (6 atoms, 160 k-points): 27 s (1 k-point for the optics, 15 empty bands) and 2.4 min (31 empty bands) on 4 vCPUs (AMD EPYC).", "Together these used 17 vCPU-minutes."]}}